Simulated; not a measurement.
{"formula": "Gd2Co2Br", "space_group": "P-6m2", "property": "Bader charges", "method": {"name": "r²SCAN, with Bader's analysis of the density", "program": "our DFT code", "known_error": "In our tests on over 100 crystals, our DFT code's and VASP's mean charges of an element differed by 0.01 e in the median, and by about 0.3 e at most, in perchlorates, where our DFT code's match a calculation with all the electrons."}, "notes": ["Sites are numbered by element in the order of the structure's list, and are given only where an element's atoms differ by 0.05 e or more.", "A Bader charge is not an oxidation state: in a salt it's usually smaller, and in an alloy it also counts how the atoms share the space.", "Our own script averages the atoms' charges, and gives any maximum of the density on a bond between two like atoms of a non-metal or metalloid to those atoms.", "Electrons between the atoms, as in an electride, count as an atom's unless the density has a maximum there.", "The remaining notes are on the crystal's structure and ground state.", "r²SCAN can give a metal moments that are too large, or that the real one lacks, and can choose the wrong order."], "structure": {"cell": {"a": 3.953, "c": 8.266}, "sites": [["Gd", "2g", 0, 0, 0.2195], ["Co", "1c", "1/3", "2/3", 0], ["Co", "1e", "2/3", "1/3", 0], ["Br", "1d", "1/3", "2/3", 0.5]], "relaxed_in": "r²SCAN", "starting_structure": "a calculated one, made by putting other elements into a structure from the Materials Project or the Crystallography Open Database and relaxing it with the learned potential PET-OMat"}, "values": {"mean_charges_e": {"Gd": 1.43, "Co": -0.99, "Br": -0.87}, "charges_of_unlike_sites_e": {"Co1": -0.93, "Co2": -1.06}, "mean_basin_volumes_Å3": {"Gd": 20.1, "Co": 18.8, "Br": 34.1}}, "ground_state": {"method": "r²SCAN", "program": "our DFT code", "energy_above_hull_meV_per_atom": 0, "magnetic_order": "ferrimagnetic"}, "run_times": {"this_property": ["Our DFT code, r²SCAN single point with Bader charges (5 atoms, 1,176 k-points, spin-polarised): 71 s on 4 vCPUs (AMD EPYC)."]}}